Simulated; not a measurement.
{"formula": "Hf3Zr3CoAs2", "space_group": "P-62m", "property": "Bader charges", "method": {"name": "r²SCAN, with Bader's analysis of the density", "program": "our DFT code", "known_error": "In our tests on over 100 crystals, our DFT code's and VASP's mean charges of an element differed by 0.01 e in the median, and by about 0.3 e at most, in perchlorates, where our DFT code's match a calculation with all the electrons."}, "notes": ["A Bader charge is not an oxidation state: in a salt it's usually smaller, and in an alloy it also counts how the atoms share the space.", "Our own script averages the atoms' charges, and gives any maximum of the density on a bond between two like atoms of a non-metal or metalloid to those atoms.", "Electrons between the atoms, as in an electride, count as an atom's unless the density has a maximum there.", "The values leave out spin–orbit coupling."], "values": {"mean_charges_e": {"Hf": 0.9, "Zr": 1.07, "Co": -2.2, "As": -1.86}, "mean_basin_volumes_Å3": {"Hf": 17.1, "Zr": 16.8, "Co": 20.3, "As": 24.6}}, "structure": {"cell": {"a": 7.469, "c": 3.542}, "sites": [["Hf", "3f", 0.2442, 0, 0], ["Zr", "3g", 0.5884, 0, 0.5], ["Co", "1b", 0, 0, 0.5], ["As", "2c", "1/3", "2/3", 0]], "relaxed_in": "r²SCAN", "starting_structure": "a calculated one from the Open Quantum Materials Database"}, "ground_state": {"method": "r²SCAN", "program": "our DFT code", "energy_above_hull_meV_per_atom": 0, "magnetic_order": "none"}, "run_times": {"this_property": ["Our DFT code, r²SCAN single point with Bader charges (9 atoms, 686 k-points): 63 s on 4 vCPUs (AMD EPYC)."]}}